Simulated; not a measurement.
{"film": "amorphous In–Zn oxide (In:Zn = 1:5)", "defect": "an oxygen vacancy", "method": "Plane-wave PAW DFT in VASP 6.6.1, with the potentials In_d, Ga_d_GW, Zn, O and H, at 450 eV, in a periodic amorphous cell of about 72 metal atoms, made self-consistent at the one k-point (¼, ¼, ¼). Each run begins with a rough one in PBEsol, which in a charged cell gives a BRMIX warning, as it starts from neutral atoms. Every run is a single point at a structure that r²SCAN relaxed in our DFT code, in a cell that a learned potential had quenched. A defect's structure is a minimum from a search about one site. It needn't be the lowest there, nor its charge the stable one. The cell has one defect for about 100 O, and a uniform background cancels any charge. Its O are matched to the perfect film's by the least movement, which also names any vacant site, and a distance from the defect is from the nearest of that site and its H. The O K edge is the absorption of X-rays by one O's 1s electron, in the dipole approximation, as the mean of three polarisations. The cell is made self-consistent, without spin, with a whole 1s electron or half of one taken from that O and from the cell, in the meta-GGA r²SCAN or LAK. With that density held, the empty levels are found at four special k-points. A line's energy is its level, plus the cost in total energy of the whole hole in the same functional, plus one constant for each method, which puts crystalline ZnO's highest peak at 537.6 eV, the median of seven published spectra, which span 1.1 eV. Lines are Gaussians, 1 eV wide at half height, and there are no vibrations or excitations of a second electron. Everything is for 528 to 548 eV. The edge is where the cross-section first reaches 0.25 Mb, the mean energy is weighted by it, and a peak is a maximum that stands out by 3% of the highest. An initial-state shift is the depth of r²SCAN's 1s level with no hole, less the mean in the perfect cell. For that, the levels of the half of the atoms that lie furthest from the defect are aligned with the perfect cell's. The O is the hydroxyl's, or at a vacancy the one within 4 Å whose level the vacancy changes most, up or down. It's compared with the O at the same site of the perfect film. A film's spectrum would be the mean over all its O. In, Ga and Zn count as bonded to O within 2.65, 2.35 and 2.5 Å, and to H within 2.45, 2.2 and 2.25, and H to O within 1.3.", "film's_making": "The film is modelled by 6 cubic, periodic and stoichiometric cells of 150 atoms, with no surface and no hydrogen of their own. A learned potential cooled each from a melt, at 30 K/ps from 1,900 to 700 K, at no pressure. Most compositions were cooled more slowly, but those like this one then tend to crystallise. 2 more of this film's cells were dropped for beginning to crystallise. r²SCAN relaxed the cells to zero pressure, though a cube keeps a shear stress of about 1 GPa, and aged them: it put a vacancy (neutral, and +2) or a proton at each O, or a hydride beside each metal atom, relaxed, undid that and relaxed again, and kept any form that was over 0.04 eV lower with no O–O or metal–metal bond. A wider search can still find lower ones. A sputtered or ALD film isn't made so, and its structure may differ.", "known_errors": "At three sites in r²SCAN with a whole hole, a 3×3×3 mesh in place of the four k-points changed the cross-section by 1% on average, and moved the edge and peaks by at most 0.1 eV, though a faint peak can come or go. No larger cell was tried, and no second code has repeated a spectrum.", "lab_check": "Six measured peaks of crystalline β-Ga₂O₃, In₂O₃ and Mg(OH)₂ were compared with our nearest ones. On the scale that we had fixed beforehand, from the highest peaks of ZnO and MgO, r²SCAN's with a whole hole were 1.0 eV off on average, or 30% of the peaks' spacing, which misses our bar of 15%. That matched different peaks of MgO, so after seeing the spectra we set the scale here on ZnO alone. On it the miss is 0.5 eV (15%) with a whole hole in either functional, which is no fresh test. Half a hole does as well on the oxides, but gives no separate first peak in the hydroxide. The heights weren't checked, and we found no measured spectrum of a film like these or of a defect.", "series": "O K edges: oxygen vacancies in amorphous In–Zn oxide (In:Zn = 1:5)", "cell": {"name": "cell 3, site 88", "atoms_with_no_defect": "In12 Zn60 O78", "side_Å": 12.24, "film's_density_g/cm³": 5.92}, "charge": "0", "metals_about_the_vacant_site_in_the_perfect_film": "InZn3", "atoms_within_4_Å_of_the_defect_or_described_below,_by_their_numbers_in_this_cell,_xyz_in_Å": "the vacant site: 0.00 0.00 0.00; Zn 63: 1.41 0.69 0.50; Zn 13: 1.09 0.15 -1.78; Zn 55: -1.11 -1.93 0.69; In 0: -2.20 1.35 0.08; O 112: -2.53 -0.72 0.58; O 126: 0.40 -2.75 0.04; O 120: -0.69 2.92 -0.29; O 139: 1.41 2.14 1.85; O 90: -1.84 1.38 2.22; O 81: -2.16 1.23 -2.03; Zn 38: 2.24 -2.39 0.59; Zn 43: 0.09 -2.78 -1.97; O 96: 1.12 -1.44 -2.93; O 99: 3.37 0.72 0.78; Zn 26: -2.07 -0.56 2.85; Zn 47: 1.06 3.42 0.39; Zn 33: -0.22 2.29 2.85; O 132: 2.02 1.50 -2.83; O 125: -1.41 -2.56 2.56; O 135: 1.70 -0.25 3.50; O 85: -1.88 -2.80 -1.97", "O": "atom 135", "is": "the most changed O within 4 Å", "neighbours_(and_how_many_O_each_metal_has)": "Zn at 1.94 Å (4 O), Zn at 1.95 Å (4 O), In at 2.11 Å (5 O)", "from_the_defect_Å": 3.9, "in_the_perfect_film": "Zn at 2.02 Å (4 O), Zn at 2.03 Å (4 O), Zn at 2.11 Å (4 O), In at 2.23 Å (5 O)", "moved_from_there_Å": 0.25, "initial-state_shift_in_r²SCAN_eV": -0.56, "of_which_the_change_from_the_perfect_film_eV": -0.65, "absorption_in_the_perfect_film": {"cross-section_in_Mb_at_every_0.5_eV_from_528_eV": {"r²SCAN, whole hole": "0.00 0.00 0.00 0.00 0.00 0.02 0.08 0.22 0.47 0.77 0.94 0.93 0.94 0.94 0.83 0.77 0.78 0.75 0.69 0.68 0.72 0.71 0.61 0.48 0.43 0.44 0.43 0.38 0.35 0.33 0.34 0.36 0.37 0.35 0.36 0.40 0.40 0.40 0.40 0.38 0.39", "r²SCAN, half a hole": "0.00 0.00 0.00 0.00 0.02 0.07 0.16 0.31 0.53 0.75 0.83 0.91 1.02 1.04 0.96 0.95 0.96 0.90 0.84 0.84 0.91 0.91 0.78 0.64 0.60 0.58 0.52 0.47 0.42 0.41 0.42 0.43 0.41 0.43 0.45 0.45 0.46 0.45 0.42 0.43 0.45", "LAK, whole hole": "0.00 0.00 0.00 0.00 0.00 0.02 0.09 0.25 0.52 0.80 0.93 0.92 0.95 0.90 0.77 0.73 0.75 0.72 0.66 0.65 0.69 0.68 0.59 0.48 0.42 0.43 0.41 0.36 0.34 0.32 0.33 0.35 0.35 0.34 0.35 0.39 0.40 0.40 0.39 0.37 0.38"}, "peaks_in_eV_(and_Mb)": {"r²SCAN, whole hole": "534.2 (0.95), 538.2 (0.72), 546.7 (0.41)", "r²SCAN, half a hole": "534.3 (1.05), 538.2 (0.93), 546.1 (0.46)", "LAK, whole hole": "534.1 (0.95), 538.2 (0.70), 545.8 (0.40)"}, "edge_eV": {"r²SCAN, whole hole": 531.57, "r²SCAN, half a hole": 531.34, "LAK, whole hole": 531.5}, "mean_energy_eV": {"r²SCAN, whole hole": 538.29, "r²SCAN, half a hole": 538.4, "LAK, whole hole": 538.24}}, "absorption_with_the_defect": {"cross-section_in_Mb_at_every_0.5_eV_from_528_eV": {"r²SCAN, whole hole": "0.00 0.00 0.00 0.00 0.02 0.07 0.21 0.41 0.54 0.61 0.64 0.69 0.78 0.85 0.78 0.73 0.70 0.68 0.74 0.82 0.81 0.71 0.56 0.47 0.46 0.46 0.43 0.41 0.36 0.33 0.35 0.37 0.34 0.32 0.34 0.38 0.42 0.44 0.44 0.44 0.43", "r²SCAN, half a hole": "0.00 0.00 0.00 0.02 0.07 0.16 0.33 0.46 0.52 0.55 0.62 0.71 0.84 0.90 0.88 0.87 0.81 0.79 0.86 0.93 0.97 0.92 0.78 0.68 0.63 0.57 0.53 0.47 0.41 0.43 0.45 0.42 0.39 0.40 0.42 0.46 0.47 0.48 0.48 0.48 0.48", "LAK, whole hole": "0.00 0.00 0.00 0.00 0.02 0.08 0.24 0.43 0.54 0.60 0.63 0.72 0.80 0.81 0.71 0.68 0.67 0.66 0.72 0.80 0.78 0.69 0.55 0.46 0.46 0.45 0.41 0.39 0.34 0.32 0.34 0.36 0.34 0.32 0.34 0.38 0.42 0.43 0.42 0.42 0.42"}, "peaks_in_eV_(and_Mb)": {"r²SCAN, whole hole": "534.5 (0.85), 537.7 (0.83), 543.4 (0.37)", "r²SCAN, half a hole": "534.4 (0.90), 538.0 (0.97), 543.0 (0.45)", "LAK, whole hole": "534.3 (0.82), 537.6 (0.80), 543.4 (0.36)"}, "edge_eV": {"r²SCAN, whole hole": 531.11, "r²SCAN, half a hole": 530.78, "LAK, whole hole": 531.03}, "mean_energy_eV": {"r²SCAN, whole hole": 538.46, "r²SCAN, half a hole": 538.55, "LAK, whole hole": 538.42}}, "change_from_the_perfect_film_eV": {"edge": {"r²SCAN, whole hole": -0.46, "r²SCAN, half a hole": -0.56, "LAK, whole hole": -0.47}, "mean energy": {"r²SCAN, whole hole": 0.17, "r²SCAN, half a hole": 0.16, "LAK, whole hole": 0.18}}, "run_times": ["r²SCAN ground state, with core levels and field gradients, in VASP, 2 runs (149 to 150 atoms): 338 to 383 s each on 16 vCPUs (AMD EPYC).", "r²SCAN single point with a core hole, and its absorption at that density, in VASP, 2 runs (149 to 150 atoms): 999 to 1,544 s each on 16 vCPUs (AMD EPYC).", "r²SCAN single point with half a core hole, and its absorption at that density, in VASP, 2 runs (149 to 150 atoms): 1,187 to 1,560 s each on 16 vCPUs (Intel Xeon).", "LAK single point with a core hole, and its absorption at that density, in VASP, 2 runs (149 to 150 atoms): 1,086 to 1,796 s each on 16 vCPUs (AMD EPYC, Intel Xeon).", "LAK ground state, with core levels and field gradients, in VASP, 2 runs (149 to 150 atoms): 459 to 495 s each on 16 vCPUs (AMD EPYC)."]}